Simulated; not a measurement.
{"formula": "Mn7Sb10O18Br8", "space_group": "P-1", "property": "a calculation that gave no result", "of": {"calculation": "magnetocrystalline anisotropy", "settings": {"functional": "r2SCAN", "self-consistent": false}}, "method": {"name": "magnetocrystalline anisotropy, for the crystal as relaxed in r²SCAN+U+rVV10 (U = 1.7 eV on Mn)", "program": "dft"}, "notes": ["The remaining notes are on the crystal's structure and ground state.", "In our tests on oxides of divalent Mn or Ni, the gap in r²SCAN with a U was mostly too narrow, by up to 1.8 eV.", "r²SCAN+U+rVV10 can choose the wrong magnetic order, or give one to a crystal that really has none."], "structure": {"cell": {"a": 9.927, "b": 10.064, "c": 10.106, "alpha": 74.17, "beta": 66.01, "gamma": 65.28}, "sites": [["Mn", "1a", 0, 0, 0], ["Mn", "2i", 0.0111, 0.65, 0.874], ["Mn", "2i", 0.3454, 0.4611, 0.6022], ["Mn", "2i", 0.3548, 0.7368, 0.7008], ["Sb", "2i", 0.0149, 0.325, 0.7719], ["Sb", "2i", 0.3131, 0.7837, 0.3483], ["Sb", "2i", 0.3255, 0.4341, 0.9668], ["Sb", "2i", 0.3309, 0.1409, 0.864], ["Sb", "2i", 0.3352, 0.086, 0.4765], ["O", "2i", 0.0696, 0.5441, 0.0764], ["O", "2i", 0.0915, 0.1591, 0.9194], ["O", "2i", 0.2289, 0.2774, 0.0164], ["O", "2i", 0.2485, 0.295, 0.7084], ["O", "2i", 0.2586, 0.5628, 0.799], ["O", "2i", 0.3705, 0.9507, 0.3507], ["O", "2i", 0.4042, 0.6574, 0.5005], ["O", "2i", 0.4372, 0.9202, 0.6121], ["O", "2i", 0.4737, 0.2803, 0.8011], ["Br", "2i", 0.0242, 0.6323, 0.6072], ["Br", "2i", 0.0639, 0.9399, 0.7124], ["Br", "2i", 0.2857, 0.7849, 0.9898], ["Br", "2i", 0.3552, 0.4414, 0.3151]], "relaxed_in": "r²SCAN+U+rVV10 (U = 1.7 eV on Mn)", "starting_structure": "a measured one from the Crystallography Open Database"}, "ground_state": {"method": "r²SCAN+U+rVV10", "program": "dft", "energy_above_hull_meV_per_atom": 0, "magnetic_order": "antiferromagnetic"}, "notes_on_the_results": {"notes": ["The anisotropy is not settled, since the spins' response to spin–orbit coupling comes out unstable. An unstable response may be the method's fault, or the calculated collinear order may be no minimum."]}, "run_times": {"this_calculation": ["r²SCAN single point with force-theorem magnetic anisotropy, stopped by an error, 2 runs (86 atoms, 8 k-points, spin-polarised): 15 to 17 min each on 16 vCPUs (AMD EPYC).", "r²SCAN single point with force-theorem magnetic anisotropy, stopped by an error (86 atoms, 8 k-points, spin-polarised): 17 min on 32 vCPUs (AMD EPYC).", "Together these used 18 vCPU-hours."]}}